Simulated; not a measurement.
{"formula": "CoMn3O8", "space_group": "R-3m", "property": "electric field gradients and quadrupole couplings", "method": {"name": "r²SCAN+U+rVV10 (U = 2.3 eV on Co and 1.7 eV on Mn)", "program": "dft", "known_error": "In our tests on 74 crystals, none a known magnet or with a U, 83 quadrupole couplings lay typically 10% from the measured ones, but small ones can be far off, and in four salts with nearly degenerate d orbitals Fe's Mössbauer splittings were mostly 1.6 to 3 times too large."}, "notes": ["The gradients are for atoms at rest. Vzz is the tensor's principal value of largest size. A coupling is the size of eQVzz/h, for the isotope's tabulated quadrupole moment Q (Stone, IAEA, INDC(NDS)-0833, 2021). A site's number counts its element's sites in the structure's order.", "The gradients are those of the magnetic state, whose order, uneven filling of the orbitals or slight distortion can give a site a gradient or an asymmetry that the structure's symmetry forbids. Where it makes a site's atoms differ, the largest is given. An NQR line leaves out the hyperfine field of that order, which would split it.", "The remaining notes are on the crystal's structure and ground state.", "In our tests on oxides, the gap in r²SCAN with a U missed measured ones by 0.5 eV on average, and was about as often too wide as too narrow.", "r²SCAN+U+rVV10 can choose the wrong magnetic order, or give one to a crystal that really has none."], "caution": "Some of these results are doubtful; see the notes after them.", "values": {"sites": {"Co": {"Vzz_1e21_V_per_m2": 12.1, "asymmetry": 0.0, "Vzz_axis": "along c", "isotope": "59Co", "quadrupole_coupling_size_MHz": 123, "highest_NQR_line_MHz": 26.3}, "Mn": {"Vzz_1e21_V_per_m2": 2.29, "asymmetry": 0.06, "isotope": "55Mn", "quadrupole_coupling_size_MHz": 18.3, "highest_NQR_line_MHz": 5.47}, "O1": {"Vzz_1e21_V_per_m2": -3.17, "asymmetry": 0.0, "isotope": "17O", "quadrupole_coupling_size_MHz": 1.96, "highest_NQR_line_MHz": 0.589}, "O2": {"Vzz_1e21_V_per_m2": 4.03, "asymmetry": 0.91, "isotope": "17O", "quadrupole_coupling_size_MHz": 2.5, "highest_NQR_line_MHz": 0.67}}}, "structure": {"cell": {"a": 5.702, "c": 13.215}, "sites": [["Co", "3a", 0, 0, 0], ["Mn", "9e", 0.5, 0, 0], ["O", "6c", 0, 0, 0.2617], ["O", "18h", 0.1654, 0.8346, 0.0713]], "relaxed_in": "r²SCAN+U+rVV10 (U = 2.3 eV on Co and 1.7 eV on Mn)", "starting_structure": "a calculated one from the Alexandria database"}, "ground_state": {"method": "r²SCAN+U+rVV10", "program": "dft", "energy_above_hull_meV_per_atom": 110, "magnetic_order": "ferromagnetic", "kind_of_order_is_decided_in_this_method": false}, "notes_on_the_results": {"notes": ["By Löwdin's projections, Co's d orbitals hold 7.05 electrons, and dxy + dx²−y² − (dxz + dyz)/2 − dz² is +0.34, with z along the axis of Vzz. These counts move charge from anions to cations, so they compare only between sites with like neighbours, and to about 0.03 electron. A positive imbalance makes Vzz more positive, but uneven p orbitals, which aren't counted, often outweigh it.", "Where the asymmetry is near 1, Vzz's sign and axis say little.", "The remaining notes are on the crystal's structure and ground state.", "Another structure of this formula, one from the Materials Project in space group P6_3mc, lies 9 meV per atom below the crystal.", "The magnetic order is undecided, since the lowest states are too close to rank with confidence.", "The gap depends on the order: in r²SCAN+U+rVV10 and on the same k-points, another state, with opposed spins and no net moment, has a gap that is 0.27 eV wider.", "The electrons with a U may settle in several states, and this is the lowest that a search found in this cell."]}, "run_times": {"this_property": ["r²SCAN+U+rVV10 single point with electric field gradients (12 atoms, 400 k-points, spin-polarised): 17 s on 16 vCPUs (AMD EPYC).", "r²SCAN+U+rVV10 single point (12 atoms, 400 k-points, spin-polarised): 22 s on 16 vCPUs (AMD EPYC).", "Together these used 10 vCPU-minutes."]}}